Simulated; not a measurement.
{"series": "The residual resistivity of ZrSi2 (C49) as it loses its order", "what_changes": "the long-range chemical order, and lastly the lattice", "about": "These values are gathered from the members' own records, and the series may have further members that aren't given here. A pair of members is compared in the methods that have both. The methods disagree on it if two put it in opposite orders, each by more than any stated margin, and it's otherwise too close to tell if one is within that margin. Signs are counted likewise. A percentage is null where the mean size is within the margin. Agreement between methods doesn't show that they're right.", "quantities": [{"quantity": "the residual resistivity, in µΩ·cm", "methods_and_checks": [{"for": ["an order of 0.89", "an order of 0.76", "an order of 0.49"], "about": "The Kubo–Greenwood formula on plane-wave DFT in VASP, with our own extrapolation from an added scattering rate η to none, in three random supercells of about 200 sites, with their atoms at rest after relaxations by a learned potential and then PBEsol. The cells' scatter leaves a value unsure by several per cent or more, in all the methods alike, so close members' order is unsure. We didn't calculate whether a crystal would hold so much disorder. We compared about 680 of our results with about 3 defects for each 100 sites, in PBEsol, with the dilute limit by another method and program, which they needn't match exactly. In hosts with ample carriers, about 530 defects with no spin gave a median of 0.99 times that limit, with four fifths between 0.78 and 1.22 times, and all between 0.3 and 2.5. Another 70 weak scatterers, whose limit is under 5 µΩ·cm, gave 0.8 to 2.3 times, and 34 that were run with spin 0.2 to 1.9. In semimetals and other hosts with few carriers, 46 gave 0.1 to 3.3 times. That leaves out the cases that we call unresolved and ten whose guests lay in another place, and no larger amount was compared. The functionals share these errors, so their spread is no bound on them. This method narrowly passed its lab check on crystals. r²SCAN (or PBEsol, for three with moments) was off by a factor of 1.32 on average, where our limit for passing is 1.35, against the measured residual resistivities of 21 crystals with 2 to 26% of vacancies or solutes. It gave 0.6 to 1.3 times the measured value, but 3.5 times for one nitride whose perfect crystal is unstable. It put in the right order all ten pairs that differ only in amount, and whose measured values differ by over 20%. None had interstitials or exchanged atoms, and none was of NiAl, TiN, Ru, Mo, Rh or Ir."}, {"for": ["amorphous"], "about": "The Kubo–Greenwood formula on plane-wave DFT in VASP, with our own extrapolation from an added scattering rate η to none, in three glasses of about 140 atoms that a learned potential quenched, with their atoms at rest after relaxations by a learned potential and then PBEsol. The cells' scatter leaves a value unsure by several per cent or more, in all the methods alike, so close members' order is unsure. We haven't tested the size of the glass's cell, or the speed of its quench. This method missed its lab check on glasses. r²SCAN (or PBEsol, for one with moments) was off by a factor of 1.5 on average, where our limit for passing is 1.35, against the measured resistivities of 14 amorphous alloys of transition metals with Si, Al or N. It was too low for 12 of them, and sevenfold too low for the richest in Si. It also put two of Ti with Si in the wrong order, among three pairs that differ only in composition. All were of two elements, only one had N, and none had Cu, Ru, Rh, Ir, B, C, O or two transition metals."}], "members": [{"member": "an order of 0.89", "r²SCAN": 152.0, "PBEsol": 149.0, "LDA": 150.0}, {"member": "an order of 0.76", "note": "In the relaxation up to 15% of a cell's atoms on sites moved by over 0.6 Å, so the lattice has partly rebuilt itself, and the name says only how it began.", "r²SCAN": 202.0, "PBEsol": 195.0, "LDA": 196.0}, {"member": "an order of 0.49", "note": "In the relaxation up to 55% of a cell's atoms on sites moved by over 0.6 Å, so the lattice has partly rebuilt itself, and the name says only how it began. A cell changed its shape by 6%, which a film's surroundings might not allow. A relaxation stopped early, with forces of up to 0.13 eV/Å and pressures of up to 0.2 GPa.", "r²SCAN": 177.0, "PBEsol": 170.0, "LDA": 170.0}, {"member": "amorphous", "note": "In our lab check, glasses with 65% of Si or more came out too low, by up to sevenfold.", "r²SCAN": 160.0, "PBEsol": 156.0, "LDA": 156.0}], "agreement": {"margin": 2.0, "all methods": {"on_each_member's_sign": {"agree": 4, "disagree": 0}, "on_each_pair's_order": {"agree": 6, "disagree": 0}}, "PBEsol against r²SCAN": {"on_each_member's_sign": {"agree": 4, "disagree": 0}, "on_each_pair's_order": {"agree": 6, "disagree": 0}, "mean_difference": -5.25, "mean_absolute_difference_as_percent_of_the_mean_size": 3.0, "mean_absolute_difference_in_changes_between_members_as_percent_of_their_mean_size": 9.0}, "LDA against r²SCAN": {"on_each_member's_sign": {"agree": 4, "disagree": 0}, "on_each_pair's_order": {"agree": 6, "disagree": 0}, "mean_difference": -4.75, "mean_absolute_difference_as_percent_of_the_mean_size": 2.7, "mean_absolute_difference_in_changes_between_members_as_percent_of_their_mean_size": 10.2}}}]}